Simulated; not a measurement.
{"formula": "Sr2Pt4AgZn3", "space_group": "P-4m2", "property": "orbital make-up of the electronic states", "method": {"name": "r²SCAN, with Löwdin's projections of the states", "program": "our DFT code", "known_error": "In our tests on 61 crystals, our DFT code and VASP agreed within 0.05 eV on a centre and 1 point on a share nine times in ten, but another choice of orbitals often changes a share by 10 to 60% of itself, and typically moves a centre by 0.1 eV, or by 0.3 for an early metal's d and 0.7 for a metal's p."}, "notes": ["Our DFT code projects the states on free atoms' orbitals, made orthogonal by Löwdin's method, and our own script averages over energy, so counts and shares are approximate.", "A shell's centre is the mean energy of the middle 80% of its filled states, over all its element's atoms, and its marks are the means around their 10% and 90% points. Its count includes its share of the bonds, so a formally empty shell has one too.", "In our tests against measurement (in arXiv:1505.05245 and arXiv:2007.11150), r²SCAN put the d states of Zn and Cd 1.6 to 3.2 eV too high.", "Energies are from the Fermi level, and states are counted down to −12 eV, or −17 for Zn 3d. A shell may have gaps between its marks, so its centre is a mean and needn't be a level. Weight in a distant band can pull a mark far out, and the centre too.", "Densities of states are of both spins, and are converged to about 5%, except beside narrow peaks and in dips. Those at the Fermi level are averaged over about 0.1 eV, so beside a steep edge they take in its tail.", "The empty d shell of Sr is projected on for the shares, and not for the counts.", "The d shell of Sr is wide enough to take in part of the neighbours' states, so its weight at the Fermi level can be too high.", "These states are calculated without spin–orbit coupling, which would split Pt 5d."], "caution": "Some of these results are doubtful; see the notes after them.", "structure": {"cell": {"a": 4.232, "c": 11.04}, "sites": [["Sr", "2g", 0, 0.5, 0.2443], ["Pt", "1a", 0, 0, 0], ["Pt", "1b", 0.5, 0.5, 0], ["Pt", "2g", 0, 0.5, 0.6495], ["Ag", "1c", 0.5, 0.5, 0.5], ["Zn", "1d", 0, 0, 0.5], ["Zn", "2g", 0, 0.5, 0.8742]], "relaxed_in": "r²SCAN", "starting_structure": "a calculated one from the Alexandria database"}, "values": {"filled_shells": {"Pt 5d": {"electrons_per_atom": 9.4, "centre_eV": -2.75, "lower_mark_eV": -4.8, "upper_mark_eV": -1.6}, "Ag 4d": {"electrons_per_atom": 9.9, "centre_eV": -4.65, "lower_mark_eV": -5.3, "upper_mark_eV": -2.2}, "Zn 3d": {"electrons_per_atom": 10.0, "centre_eV": -7.1, "lower_mark_eV": -7.3, "upper_mark_eV": -6.5}}, "states_at_the_fermi_level_per_eV_per_atom": 0.2, "mean_states_per_eV_per_atom_in_ranges_from_the_fermi_level": {"−1.5 to 0 eV": 0.38, "−0.3 to 0 eV": 0.26, "0 to 0.3 eV": 0.18, "0 to 1.5 eV": 0.35}, "shares_at_the_fermi_level_percent": {"Pt 5d": 24, "Sr 4d": 15, "Ag 4d": 2, "Zn 3d": 1, "the rest": 58}, "states_at_the_fermi_level_per_eV_per_atom_of_its_element": {"Sr 4d": 0.15, "Pt 5d": 0.12, "Ag 4d": 0.038, "Zn 3d": 0.007}}, "ground_state": {"method": "r²SCAN", "program": "our DFT code", "energy_above_hull_meV_per_atom": 74, "magnetic_order": "none"}, "notes_on_the_results": {"notes": ["Within 1.5 eV of the Fermi level the density of states, per eV and atom and averaged over about 0.1 eV, is highest (0.67) at the lower end of that range. Within 1.5 eV of the Fermi level it is lowest (0.18) at +0.10 eV.", "The rest of the states lies in shells that aren't named, such as most elements' outer s, or in no orbital, as between the atoms. At the Fermi level it is so large that the named shells are a poor description. Most metals' empty p shells aren't projected on, so their neighbours' counts and shares take in part of that weight."]}, "run_times": {"this_property": ["Our DFT code, r²SCAN single point with density of states, 2 runs (10 atoms, 324 k-points, 1,536-point k-mesh for the density of states): 62 to 75 s each on 16 vCPUs (Intel Xeon).", "Of these, the runs added for the analysis of the shells (methods run: r²SCAN) used 20 vCPU-minutes.", "Of these, the runs added for the analysis of the Fermi level (methods run: r²SCAN) used 17 vCPU-minutes.", "A calculation may also rest on runs that weren't added for it."]}}